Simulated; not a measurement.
{"formula": "AgMgSn2Se4", "space_group": "P2/m", "property": "plasma frequency and Fermi velocity", "method": {"name": "r²SCAN", "program": "The DFT code and BoltzTraP2 26.3.1", "known_error": "In our tests on 28 metals, its plasma frequencies missed the measured ones by 13% in the median and were mostly too high, most of all in the magnets Fe and FeSn, at 1.7 and 2.6 times the measured."}, "notes": ["BoltzTraP2 interpolated the bands from 298 irreducible k-points. The sums over the Fermi surface are at 300 K, without spin–orbit coupling. The plasma frequency is Drude's, unscreened. All electrons are taken to have one mean free path λ, which isn't calculated. Correlations that make electrons heavier are left out."], "structure": {"cell": {"a": 6.964, "b": 4.047, "c": 7.099, "beta": 109.31}, "sites": [["Ag", "1a", 0, 0, 0], ["Mg", "1f", 0, 0.5, 0.5], ["Sn", "1e", 0.5, 0.5, 0], ["Sn", "1g", 0.5, 0, 0.5], ["Se", "2m", 0.2308, 0, 0.7326], ["Se", "2n", 0.2365, 0.5, 0.2567]], "relaxed_in": "r²SCAN", "starting_structure": "a calculated one from the Alexandria database"}, "values": {"plasma_frequency_eV": 3.01, "rms_fermi_velocity_1e5_m_per_s": 6.76, "resistivity_times_mean_free_path_1e-16_ohm_m2": 37.8, "lowest_plasma_frequency_eV": 2.68, "highest_plasma_frequency_eV": 3.27, "resistivity_times_mean_free_path_along_best_axis_1e-16_ohm_m2": 33.7, "resistivity_times_mean_free_path_along_worst_axis_1e-16_ohm_m2": 46.9}, "ground_state": {"method": "r²SCAN", "program": "dft", "energy_above_hull_meV_per_atom": 48, "magnetic_order": "none"}, "notes_on_the_results": {"notes": ["The plasma frequency is 3.27 eV at 7° from a, 3.04 along b and 2.68 at 7° from the normal to the ab plane, with a root mean square of 3.01. On their own k-mesh, these sums have 0.18 states per eV and atom at the Fermi level.", "The resistivity times λ is 33.7 × 10⁻¹⁶ Ω m² at 4° from a, 35.3 along b and 46.9 at 4° from the normal to the ab plane, with a harmonic mean of 37.8."]}, "run_times": {"this_property": ["r²SCAN single point with band energies, 3 runs (8 atoms, 240 k-points): from 12 s (bands at 113 k-points) to 16 s (bands at 298 k-points) on 16 vCPUs (AMD EPYC), summing to 42 s.", "BoltzTraP2, band interpolation and Boltzmann transport, 2 runs (8 atoms, 2 bands): 3 s (113 irreducible k-points) and 3 s (298 irreducible k-points) on 4 vCPUs (AMD EPYC).", "Together these used 12 vCPU-minutes."]}}